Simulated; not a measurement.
{"material": "amorphous Co₅₈P₂₅B₁₂Fe₅", "nominal_atomic_percent": {"B": 12.0, "Co": 58.0, "Fe": 5.0, "P": 25.0}, "how_its_cells_were_made": "The learned potential PET-OMat-S 1.0 cooled 4 melts of about 100 atoms (starting temperature 2300 to 2400 K) at 64 to 67 K/ps, with its pressure corrected to DFT's, to 45% of their starting temperature, and then to 300 K in a few ps. VASP, in r²SCAN at one k-point, with collinear spin from a ferromagnetic start, then relaxed each glass's atoms and volume at 0 K. So fast a quench leaves more disorder than a real glass has, and the composition may really crystallise or unmix.", "cell": "Number 1 of 4. One cell's values scatter about the glass's.", "atoms_in_the_cell": {"B": 12, "Co": 57, "Fe": 5, "P": 25}, "structure": {"method": "A learned potential's quench, relaxed in r²SCAN by VASP.", "cubic_cell_side_angstrom": 10.089, "positions_angstrom": {"B": [[2.71, 7.44, 6.75], [5.95, 3.89, 9.06], [9.3, 9.73, 0.65], [6.73, 0.45, 9.49], [2.69, 4.83, 3.74], [9.74, 9.37, 8.96], [1.53, 5.36, 5.1], [7.24, 2.83, 4.23], [1.18, 8.54, 9.19], [1.18, 2.12, 9.57], [8.45, 0.06, 3.45], [8.36, 2.79, 0.2]], "Co": [[1.4, 9.01, 7.22], [2.31, 8.29, 3.22], [0.38, 4.12, 6.45], [1.55, 1.49, 3.54], [4.26, 8.43, 1.55], [5.9, 4.84, 3.92], [3.03, 9.24, 9.53], [5.77, 7.24, 5.23], [4.56, 7.02, 7.44], [9.83, 0.13, 5.12], [8.65, 2.4, 6.09], [2.1, 3.83, 1.9], [0.96, 3.84, 4.08], [4.35, 5.12, 9.87], [5.42, 1.32, 8.18], [6.29, 6.77, 9.94], [8.28, 6.63, 6.41], [6.18, 7.05, 2.59], [1.63, 7.73, 0.93], [2.66, 1.79, 1.01], [8.44, 4.43, 4.53], [6.49, 5.38, 7.77], [2.63, 1.18, 6.01], [7.49, 2.98, 8.22], [2.12, 3.93, 9.37], [3.88, 5.72, 2.33], [4.49, 3.63, 7.69], [4.72, 3.32, 1.74], [5.47, 9.01, 9.12], [7.21, 0.89, 4.95], [9.1, 2.09, 3.6], [3.59, 8.86, 5.69], [8.63, 0.97, 9.22], [3.78, 0.32, 3.47], [3.34, 3.68, 5.34], [8.17, 0.98, 1.6], [0.96, 6.57, 6.58], [0.28, 9.89, 2.39], [7.93, 8.67, 9.64], [9.77, 3.3, 9.0], [6.39, 9.81, 2.88], [6.05, 9.38, 6.76], [6.42, 3.49, 5.98], [1.3, 5.91, 2.7], [7.5, 3.42, 2.19], [8.53, 5.93, 2.27], [6.46, 2.23, 0.2], [2.85, 1.51, 8.57], [8.58, 9.15, 7.31], [0.47, 1.46, 7.57], [0.11, 5.12, 0.48], [9.81, 7.29, 8.66], [3.31, 6.29, 5.05], [0.98, 0.25, 10.09], [7.56, 4.64, 10.07], [5.26, 2.35, 4.13], [8.35, 8.56, 2.07]], "Fe": [[2.23, 6.86, 8.76], [2.85, 5.23, 7.22], [7.83, 8.59, 4.73], [0.09, 2.28, 1.3], [9.85, 6.45, 4.44]], "P": [[2.55, 9.82, 1.62], [6.09, 1.67, 2.23], [4.29, 7.5, 3.55], [3.3, 2.66, 3.31], [0.13, 7.69, 2.68], [6.36, 8.69, 1.08], [7.46, 0.98, 7.23], [1.83, 9.72, 4.64], [4.71, 2.05, 6.19], [3.93, 9.9, 7.6], [0.55, 5.24, 8.32], [8.28, 4.45, 6.85], [0.54, 2.16, 5.35], [4.15, 7.34, 9.75], [5.49, 9.54, 4.74], [8.5, 6.64, 0.24], [6.02, 5.14, 1.51], [5.02, 5.19, 6.03], [2.35, 5.65, 0.7], [9.69, 4.17, 2.52], [2.19, 3.03, 7.19], [6.9, 7.64, 7.86], [9.83, 8.18, 5.85], [7.52, 6.38, 4.2], [4.3, 2.7, 9.77]]}}, "density": {"method": "The volume that VASP's r²SCAN gave after the learned potential's quench.", "known_error": "Against 31 measured amorphous metals it was 3% high on average, and its root-mean-square error in a change was 9%.", "g_per_cm3": 7.35}}